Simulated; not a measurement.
{"formula": "In2S3", "space_group": "P2_1/m", "property": "effective masses", "method": {"name": "r²SCAN without spin–orbit coupling or phonons, as the bare bands' conductivity masses, averaged over each edge's carriers at 300 K", "program": "The DFT code and BoltzTraP2 26.3.1", "known_error": "In our tests against HSE06 with spin–orbit coupling, r²SCAN's mean masses were 8% off for the electrons of 12 semiconductors and 13% off for the holes of nine, which were mostly too light."}, "notes": ["A carrier's mass is the harmonic mean over directions.", "The distance to the next band is the least at one k-point, among the states within 0.1 eV of the edge.", "Coordinates of k are in the reciprocal axes of the conventional cell.", "The remaining notes are on the crystal's structure and ground state.", "The gap in r²SCAN is typically 20 to 30% too narrow, by our tests."], "caution": "Some of these results are doubtful; see the notes after them.", "values": {"electron_mass_mₑ": 0.23, "electron_masses_by_direction_mₑ": {"at 5° from the normal to the ab plane": 0.2, "along b": 0.23, "at 5° from a": 0.26}, "electron_density_of_states_mass_mₑ": 0.22, "effective_density_of_conduction_states_at_300_K_per_cm3": 2.6e+18, "conduction_bottom_at": "Γ", "distance_to_the_next_conduction_band_eV": 0.41, "hole_mass_mₑ": 1.8, "hole_masses_by_direction_mₑ": {"at 12° from a": 1.3, "along b": 1.7, "at 12° from the normal to the ab plane": 3.3}, "hole_density_of_states_mass_mₑ": 6.5, "effective_density_of_valence_states_at_300_K_per_cm3": 4.2e+20, "valence_top_at": "near k = (0.5, 0.14, −0.5)", "distance_to_the_next_valence_band_eV": 0.0}, "structure": {"cell": {"a": 6.588, "b": 3.945, "c": 11.343, "beta": 120.45}, "sites": [["In", "2e", 0.2231, 0.25, 0.121], ["In", "2e", 0.2068, 0.25, 0.4838], ["S", "2e", 0.4656, 0.25, 0.3665], ["S", "2e", 0.7715, 0.25, 0.013], ["S", "2e", 1.0566, 0.25, 0.6538]], "relaxed_in": "r²SCAN", "starting_structure": "a calculated one from the Open Quantum Materials Database"}, "ground_state": {"method": "r²SCAN", "program": "dft", "energy_above_hull_meV_per_atom": 35, "magnetic_order": "none"}, "notes_on_the_results": {"notes": ["HSE06 puts the valence top near k = (0.17, 0.17, −0.5), so the holes' masses may differ from these.", "The remaining notes are on the crystal's structure and ground state.", "The crystal's relaxation moved far from the starting structure.", "The crystal lies 35 meV per atom above another structure of this formula, a measured one (COD 4000813) in space group I4_1/amd."]}, "run_times": {"this_property": ["r²SCAN single point with band energies, 2 runs (10 atoms, 36 k-points): 6 s (bands at 1 k-point) and 14 s (bands at 64 k-points) on 4 vCPUs (AMD EPYC).", "r²SCAN single point with band energies, 5 runs (10 atoms, 36 k-points): from 7 s (bands at 86 k-points) to 14 s (bands at 320 k-points) on 16 vCPUs (AMD EPYC), summing to 51 s.", "BoltzTraP2, band interpolation and Boltzmann transport (10 atoms, 8 bands, 671 irreducible k-points): 37 s on 4 vCPUs (AMD EPYC).", "Together these used 17 vCPU-minutes."]}}